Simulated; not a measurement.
{"series": "One layer on H-MoTe₂, parallel, on a common lattice", "what_changes": "the upper layer", "about": "These values are gathered from the members' own records, and the series may have further members that aren't given here. A pair of members is compared in the methods that have both. The methods disagree on it if two put it in opposite orders, each by more than any stated margin, and it's otherwise too close to tell if one is within that margin. Signs are counted likewise. A percentage is null where the mean size is within the margin. Agreement between methods doesn't show that they're right.", "quantities": [{"quantity": "the size of the change in the potential's step between the two hollow stackings, in mV", "methods_and_checks": ["Plane-wave PAW DFT in VASP, for free-standing layers with static nuclei, each in its method's own structure. Any values in HSE06 or the RPA are instead single points on the r²SCAN+rVV10 structures. Each layer's type of structure is assumed, and it may never have been made in that form. r²SCAN+rVV10's steps are 10% off measured ones in bilayers and 20% in thicker stacks, for BN and dichalcogenides. It puts MoS₂'s above those of WS₂, MoSe₂ and WSe₂, where the one study of all four puts it lowest. Barriers, binding energies and gaps weren't checked against measurements, and the one wall's width that was is 51% too large. "], "members": [{"member": "CdI₂-type ZnCl₂", "note": "Its own record lists a doubt.", "LDA": 34.0, "HSE06-D3(BJ)": 15.6}, {"member": "GaS", "r²SCAN+rVV10": 52.3, "LDA": 80.4, "HSE06-D3(BJ)": 46.3}, {"member": "GaSe-type AlS", "r²SCAN+rVV10": 3.9, "LDA": 15.0, "HSE06-D3(BJ)": 0.5}, {"member": "GaSe-type Ga₂SSe (Se–Ga–Ga–S from the bottom)", "r²SCAN+rVV10": 57.3, "LDA": 81.8, "HSE06-D3(BJ)": 53.9}, {"member": "GaSe-type Ga₂SSe (S–Ga–Ga–Se from the bottom)", "r²SCAN+rVV10": 55.6, "LDA": 88.9, "HSE06-D3(BJ)": 47.7}, {"member": "H-MoTe₂", "r²SCAN+rVV10": 103.3, "LDA": 139.0, "HSE06-D3(BJ)": 102.2}, {"member": "H-WTe₂", "r²SCAN+rVV10": 101.3, "LDA": 136.2, "HSE06-D3(BJ)": 100.4}, {"member": "HfS₂", "note": "In r²SCAN+rVV10, rev-vdW-DF2, rev-vdW-DF2 with spin–orbit coupling, optB86b-vdW and LDA a gap is under 0.15 eV, or closed. So small a gap is rough, since the k-mesh and the smearing can move it by a few hundredths of an eV or more. Its own record lists a doubt.", "HSE06-D3(BJ)": 106.5}, {"member": "MgCl₂", "r²SCAN+rVV10": 0.7, "LDA": 3.0, "HSE06-D3(BJ)": 0.9}, {"member": "PtSSe (Se–Pt–S from the bottom)", "r²SCAN+rVV10": 134.8, "LDA": 201.4, "HSE06-D3(BJ)": 134.3}, {"member": "PtSSe (S–Pt–Se from the bottom)", "r²SCAN+rVV10": 174.7, "LDA": 261.5, "HSE06-D3(BJ)": 183.1}, {"member": "PtS₂", "r²SCAN+rVV10": 180.6, "LDA": 275.7, "HSE06-D3(BJ)": 180.3}, {"member": "SnS₂", "note": "In rev-vdW-DF2 with spin–orbit coupling, r²SCAN+rVV10, rev-vdW-DF2, optB86b-vdW and LDA a gap is under 0.15 eV, or closed. So small a gap is rough, since the k-mesh and the smearing can move it by a few hundredths of an eV or more. Its own record lists a doubt.", "r²SCAN+rVV10": 193.7, "HSE06-D3(BJ)": 152.5}, {"member": "ZrS₂", "note": "In r²SCAN+rVV10, rev-vdW-DF2, rev-vdW-DF2 with spin–orbit coupling, optB86b-vdW and LDA a gap is under 0.15 eV, or closed. So small a gap is rough, since the k-mesh and the smearing can move it by a few hundredths of an eV or more. Its own record lists a doubt."}]}, {"quantity": "the barrier to sliding out of the lower hollow, in meV per cell"}, {"quantity": "the binding energy, in meV/Å²"}, {"quantity": "the spacing in the lower hollow, in Å", "methods_and_checks": ["Plane-wave PAW DFT in VASP, for free-standing layers with static nuclei, each in its method's own structure. Any values in HSE06 or the RPA are instead single points on the r²SCAN+rVV10 structures. Each layer's type of structure is assumed, and it may never have been made in that form. r²SCAN+rVV10's steps are 10% off measured ones in bilayers and 20% in thicker stacks, for BN and dichalcogenides. It puts MoS₂'s above those of WS₂, MoSe₂ and WSe₂, where the one study of all four puts it lowest. Barriers, binding energies and gaps weren't checked against measurements, and the one wall's width that was is 51% too large. "], "members": [{"member": "CdI₂-type ZnCl₂", "note": "Its own record lists a doubt.", "r²SCAN+rVV10": 3.426, "LDA": 3.258}, {"member": "GaS", "r²SCAN+rVV10": 3.374, "LDA": 3.146}, {"member": "GaSe-type AlS", "r²SCAN+rVV10": 3.44, "LDA": 3.218}, {"member": "GaSe-type Ga₂SSe (Se–Ga–Ga–S from the bottom)", "r²SCAN+rVV10": 3.444, "LDA": 3.208}, {"member": "GaSe-type Ga₂SSe (S–Ga–Ga–Se from the bottom)", "r²SCAN+rVV10": 3.364, "LDA": 3.124}, {"member": "H-MoTe₂", "r²SCAN+rVV10": 3.572, "LDA": 3.329}, {"member": "H-WTe₂", "r²SCAN+rVV10": 3.578, "LDA": 3.335}, {"member": "HfS₂", "note": "In r²SCAN+rVV10, rev-vdW-DF2, rev-vdW-DF2 with spin–orbit coupling, optB86b-vdW and LDA a gap is under 0.15 eV, or closed. So small a gap is rough, since the k-mesh and the smearing can move it by a few hundredths of an eV or more. Its own record lists a doubt.", "r²SCAN+rVV10": 3.277, "LDA": 3.006}, {"member": "MgCl₂", "r²SCAN+rVV10": 3.46, "LDA": 3.303}, {"member": "PtSSe (Se–Pt–S from the bottom)", "r²SCAN+rVV10": 3.32, "LDA": 3.034}, {"member": "PtSSe (S–Pt–Se from the bottom)", "r²SCAN+rVV10": 3.096, "LDA": 2.782}, {"member": "PtS₂", "r²SCAN+rVV10": 3.153, "LDA": 2.84}, {"member": "SnS₂", "note": "In rev-vdW-DF2 with spin–orbit coupling, r²SCAN+rVV10, rev-vdW-DF2, optB86b-vdW and LDA a gap is under 0.15 eV, or closed. So small a gap is rough, since the k-mesh and the smearing can move it by a few hundredths of an eV or more. Its own record lists a doubt.", "r²SCAN+rVV10": 3.263, "LDA": 2.963}, {"member": "ZrS₂", "note": "In r²SCAN+rVV10, rev-vdW-DF2, rev-vdW-DF2 with spin–orbit coupling, optB86b-vdW and LDA a gap is under 0.15 eV, or closed. So small a gap is rough, since the k-mesh and the smearing can move it by a few hundredths of an eV or more. Its own record lists a doubt.", "r²SCAN+rVV10": 3.237, "LDA": 2.953}], "agreement": {"margin": 0.005, "all methods": {"on_each_member's_sign": {"agree": 14, "disagree": 0}, "on_each_pair's_order": {"agree": 86, "disagree": 2, "too_close_to_tell": 3}}, "LDA against r²SCAN+rVV10": {"on_each_member's_sign": {"agree": 14, "disagree": 0}, "on_each_pair's_order": {"agree": 88, "disagree": 2, "too_close_to_tell": 1}, "mean_difference": -0.25, "mean_absolute_difference_as_percent_of_the_mean_size": 7.5, "mean_absolute_difference_in_changes_between_members_as_percent_of_their_mean_size": 33.2}}}, {"quantity": "the gap in the hollow that is lower in r²SCAN+rVV10, in eV", "methods_and_checks": ["Plane-wave PAW DFT in VASP, for free-standing layers with static nuclei, each in its method's own structure. Any values in HSE06 or the RPA are instead single points on the r²SCAN+rVV10 structures. Each layer's type of structure is assumed, and it may never have been made in that form. r²SCAN+rVV10's steps are 10% off measured ones in bilayers and 20% in thicker stacks, for BN and dichalcogenides. It puts MoS₂'s above those of WS₂, MoSe₂ and WSe₂, where the one study of all four puts it lowest. Barriers, binding energies and gaps weren't checked against measurements, and the one wall's width that was is 51% too large. "], "members": [{"member": "CdI₂-type ZnCl₂", "note": "Its own record lists a doubt.", "r²SCAN+rVV10": 1.201, "LDA": 1.262, "HSE06": 1.536}, {"member": "GaS", "r²SCAN+rVV10": 1.142, "LDA": 1.177, "HSE06": 1.465}, {"member": "GaSe-type AlS", "r²SCAN+rVV10": 0.947, "LDA": 0.689, "HSE06": 1.202}, {"member": "GaSe-type Ga₂SSe (Se–Ga–Ga–S from the bottom)", "r²SCAN+rVV10": 1.044, "LDA": 1.078, "HSE06": 1.347}, {"member": "GaSe-type Ga₂SSe (S–Ga–Ga–Se from the bottom)", "r²SCAN+rVV10": 1.043, "LDA": 1.077, "HSE06": 1.346}, {"member": "H-MoTe₂", "r²SCAN+rVV10": 1.134, "LDA": 0.966, "HSE06": 1.467}, {"member": "H-WTe₂", "r²SCAN+rVV10": 1.069, "LDA": 1.055, "HSE06": 1.375}, {"member": "HfS₂", "note": "In r²SCAN+rVV10, rev-vdW-DF2, rev-vdW-DF2 with spin–orbit coupling, optB86b-vdW and LDA a gap is under 0.15 eV, or closed. So small a gap is rough, since the k-mesh and the smearing can move it by a few hundredths of an eV or more. Its own record lists a doubt.", "r²SCAN+rVV10": 0.042, "LDA": -0.028, "HSE06": 0.301}, {"member": "MgCl₂", "r²SCAN+rVV10": 1.128, "LDA": 1.181, "HSE06": 1.45}, {"member": "PtSSe (Se–Pt–S from the bottom)", "r²SCAN+rVV10": 1.103, "LDA": 0.908, "HSE06": 1.421}, {"member": "PtSSe (S–Pt–Se from the bottom)", "r²SCAN+rVV10": 0.671, "LDA": 0.49, "HSE06": 0.966}, {"member": "PtS₂", "r²SCAN+rVV10": 0.831, "LDA": 0.833, "HSE06": 1.163}, {"member": "SnS₂", "note": "In rev-vdW-DF2 with spin–orbit coupling, r²SCAN+rVV10, rev-vdW-DF2, optB86b-vdW and LDA a gap is under 0.15 eV, or closed. So small a gap is rough, since the k-mesh and the smearing can move it by a few hundredths of an eV or more. Its own record lists a doubt.", "r²SCAN+rVV10": 0.316, "LDA": 0.403, "HSE06": 0.595}, {"member": "ZrS₂", "note": "In r²SCAN+rVV10, rev-vdW-DF2, rev-vdW-DF2 with spin–orbit coupling, optB86b-vdW and LDA a gap is under 0.15 eV, or closed. So small a gap is rough, since the k-mesh and the smearing can move it by a few hundredths of an eV or more. Its own record lists a doubt.", "r²SCAN+rVV10": -0.014, "LDA": -0.042, "HSE06": 0.167}]}]}